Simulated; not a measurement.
{"formula": "Mg2TiO4", "space_group": "P4_122", "property": "point defect", "of": {"defect": "Al on Ti's site"}, "method": {"name": "r²SCAN supercell at one k-point, searched from several starting structures in PBEsol, relaxed in VASP, given its energies by single points in our DFT code, corrected for its size, and set against HSE06's band edges", "program": "VASP 6.6.1 for the supercells' structures, with our DFT code for their energies, our DFT code for the band edges and the permittivity, and pydefect 0.10.1 for the correction", "known_error": "Twenty-four acceptors' levels were 0.26 eV from measured ones on average, and mostly too deep; formation energies were 0.5 eV off for Schottky and Frenkel pairs, nearly all in halides, and a like calculation of neutral oxygen vacancies was 0.8 eV off. All those tests but the oxygen vacancies' had VASP's energies for the supercells, and not our DFT code's. The cells weren't relaxed again in our DFT code, which would usually change the energies only slightly. A capture's relaxation and emission peak are more sensitive to that."}, "notes": ["Charges from +1 to −1 were calculated, in a supercell of 112 atoms whose images lie 11.9 Å apart. There, at one mean-value k-point, away from Γ, VASP relaxed eight defect structures with PBEsol, and then, with r²SCAN, the best at each charge that the defect held. A relaxation stops, often at its first step in the second functional, once it is predicted to gain under 4 meV more in the first or 8 meV in the second, and that gain is counted. One that runs out of steps may have up to 50 meV left. The size correction (after Kumagai and Oba) uses a static permittivity of 13.0 to 18.7 by axis.", "The remaining notes are on the crystal's structure and ground state.", "In a wide-gap oxide of Ti, V, Nb, Ta, Mo or W, the gap in r²SCAN is typically 0 to 15% below the measured edge of absorption, by our tests."], "caution": "Some of these results are doubtful; see the notes after them.", "structure": {"cell": {"a": 5.978, "c": 8.396}, "sites": [["Mg", "4a", 0, 0.2485, 0], ["Mg", "4c", 0.2521, 0.2521, 0.375], ["Ti", "4b", 0.5, 0.2365, 0], ["O", "8d", 0.0266, 0.2627, 0.7523], ["O", "8d", 0.2607, 0.4831, 0.9834]], "relaxed_in": "r²SCAN", "starting_structure": "a calculated one from the Materials Cloud three-dimensional crystals database, as copied in the data set Massive Atomic Diversity"}, "values": {"host_band_gap_eV": 5.23, "stable_charges": [1, 0, -1], "transition_levels": [{"charges": "+1/0", "above_valence_band_eV": null, "below_conduction_band_eV": null}, {"charges": "0/-1", "above_valence_band_eV": 1.2, "below_conduction_band_eV": 4.03}], "formation_energy_with_fermi_level_at_valence_band_top_eV": {"+1": null, "0": 2.07, "-1": 3.27}, "formation_energy_with_fermi_level_in_mid_gap_eV": 0.65, "growth_for_these_energies": {"favours_the_defect": "most", "chemical_potentials_from_elements_at_0_K_eV": {"Al": -6.77, "Ti": -8.06}, "in_equilibrium_with": ["the phases into which the crystal would decompose, in its place", "O₂ gas at 1000 K and 1 bar", "solid MgO from the Materials Project", "solid MgAl₂O₄ from the Materials Project"]}, "unpaired_electrons": {"+1": null, "0": 1, "-1": 0}, "capture_of_a_carrier": {"charge_before": 0, "captures": "electron", "zero_phonon_line_eV": 4.03, "relaxation_energy_eV": 1.41, "mean_phonon_energy_meV": 66, "huang_rhys_factor": null, "classical_barrier_to_nonradiative_capture_eV": null, "emission_peak_if_radiative_eV": 2.62, "emission_width_at_300_K_eV": 0.78}}, "ground_state": {"method": "r²SCAN", "program": "our DFT code", "energy_above_hull_meV_per_atom": 5, "magnetic_order": "none"}, "notes_on_the_results": {"notes": ["Aligned by the mean electrostatic potential, HSE06's valence-band top lies 0.74 eV below r²SCAN's, and its conduction-band bottom 0.54 eV above r²SCAN's, whose gap is 3.95 eV with the supercell's settings. Unless it is said below, a deep level stays put while those edges move, so its depth changes by that edge's shift.", "The formation energies and levels are from single points in our DFT code with r²SCAN, at the same k-point, on the structures that VASP relaxed: the perfect cell's and the defect's at charges of +1, 0 and −1. The elements' energies are our DFT code's too, as the chemical potentials are. The structures, the spins, the orbitals that decide which states count and the relaxation that follows a capture are VASP's. So are r²SCAN's own gap and band edges above, and the energy by which the perfect crystal traps a carrier, which therefore compares only roughly with the energies here.", "At a charge of −1, it has 6 O at 1.88 to 2.00 Å, where Ti had 6 O at 1.89 to 2.06 Å. At a charge of 0, with one unpaired electron and 84% of the atoms' spin on two O, it has 6 O at 1.89 to 1.93 Å, where Ti had 6 O at 1.89 to 2.06 Å. At a charge of +1, it has 6 O at 1.81 to 1.97 Å, where Ti had 6 O at 1.89 to 2.06 Å, and lies 0.3 Å off the site.", "These energies put the crystal 5 meV per atom above its competing phases of other formulas, which is within the functional's error, so it is taken as level with them, which narrows the chemical potentials' range or fixes them.", "At a charge of 0 the defect can capture an electron from the conduction-band bottom, which frees 4.03 eV. The atoms then move, by 1.7 amu^½ Å in mass-weighted distance, and give 1.41 eV to phonons, so the emission peaks at 2.62 eV. Of that relaxation, 0.38 eV is the correction for the cell's size, mostly for the ions' polarisation beyond it. The motion and its forces are only those within the cell. By the forces that set off that motion, the phonons' mean energy is 66 meV. That makes the band 0.72 eV wide at half its height in the cold, and 0.78 eV at 300 K. The classical barrier to capture and the Huang–Rhys factor are too sensitive to the small forces that were left on the initial structure to be given. Any error in HSE06's gap passes into these energies. Stiff modes rule the phonons' mean energy, so a Huang–Rhys factor made from it would be a lower bound. The electron is taken from its band's edge, though by this method it first traps itself in this crystal, by 0.72 eV, which would lower the zero-phonon line by as much. In our tests in GaN, this method's emission peaks were 0.15 to 0.9 eV too low.", "O₂ is taken as no richer than at 1000 K and 1 bar, and all else is at 0 K. With the Fermi level less than 1.96 eV below the conduction-band bottom its energy is below zero, so it would form until it had pushed the Fermi level back.", "The charge 0 is stable by only 0.09 eV, which is within this method's error, so it may not be stable at all. This Al has no valence electron left to give once the defect's charge is −1, so at +1 the further holes are on the host's atoms, some of which may have formed a new bond. Only the nearest neighbours are listed, so longer bonds may be left out. In such a compound of Ti, HSE06's gap may be too wide as well as too narrow, and the levels' depths err with it. The edges' error also passes into the formation energies of charged states, and of those with a shallow or localised carrier.", "With two or more holes, this defect may have a lower structure than the search found, since two O atoms can then bond, and not every pair was tried. So the values that this is likeliest to change aren't given, and the others are for the structures that were found."]}, "run_times": {"this_property": ["Our DFT code, r²SCAN single point, 5 runs: from 13 s (28 atoms, 36 k-points) to 1.9 min (112 atoms, 1 k-point, spin-polarised) on 4 vCPUs, summing to 5.3 min.", "Our DFT code, HSE06 single point (28 atoms, 32 k-points): 52 s on 16 vCPUs (AMD EPYC).", "Our DFT code, r²SCAN single point with band energies (28 atoms, 64 k-points, bands at 4 k-points): 22 s on 4 vCPUs (AMD EPYC).", "Our DFT code, r²SCAN DFPT Γ-point phonons, permittivity and Born charges with their ground state (28 atoms, 36 k-points, further k-points of its own for the field's response): 76 s on 16 vCPUs (AMD EPYC).", "pydefect, finite-size charge corrections, 9 runs: 2 to 3 s each on 4 vCPUs, summing to 21 s.", "Its runs, timed or not, include those on the perfect crystal, and any on an element, but not those behind its hull of competing phases."]}}